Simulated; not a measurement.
{"formula": "Ta5Fe4P4", "space_group": "I4/m", "property": "plasma frequency and Fermi velocity", "method": {"name": "r²SCAN", "program": "The DFT code and BoltzTraP2 26.3.1", "known_error": "In our tests on 28 metals, its plasma frequencies missed the measured ones by 13% in the median and were mostly too high, most of all in the magnets Fe and FeSn, at 1.7 and 2.6 times the measured."}, "notes": ["BoltzTraP2 interpolated the bands from 620 irreducible k-points. The sums over the Fermi surface are at 300 K, without spin–orbit coupling. The plasma frequency is Drude's, unscreened. All electrons are taken to have one mean free path λ, which isn't calculated. Correlations that make electrons heavier are left out.", "These are the figures of the magnetic order that is given, and can change much with that order.", "The remaining notes are on the crystal's structure and ground state.", "r²SCAN puts the magnetic metals Cr, Fe and Co too low in energy beside many of their compounds, so one that has been made can seem unstable, most of all where that element is among its competing phases.", "r²SCAN can give a metal moments that are too large, or that the real one lacks, and can choose the wrong order."], "structure": {"cell": {"a": 9.993, "c": 3.492}, "sites": [["Ta", "2a", 0, 0, 0], ["Ta", "8h", 0.3032, 0.3685, 0], ["Fe", "8h", 0.1046, 0.5819, 0], ["P", "8h", 0.0556, 0.2544, 0]], "relaxed_in": "r²SCAN", "starting_structure": "a guess, made by putting other elements into another crystal's structure, and relaxing or resizing it with learned potentials"}, "values": {"plasma_frequency_eV": 1.76, "rms_fermi_velocity_1e5_m_per_s": 1.75, "resistivity_times_mean_free_path_1e-16_ohm_m2": 31.8, "lowest_plasma_frequency_eV": 1.7, "highest_plasma_frequency_eV": 1.88, "resistivity_times_mean_free_path_along_best_axis_1e-16_ohm_m2": 30.2, "resistivity_times_mean_free_path_along_worst_axis_1e-16_ohm_m2": 32.7}, "ground_state": {"method": "r²SCAN", "program": "dft", "energy_above_hull_meV_per_atom": 29, "magnetic_order": "antiferromagnetic"}, "notes_on_the_results": {"notes": ["The plasma frequency is 1.70 eV in the ab plane and 1.88 along c, with a root mean square of 1.76. On their own k-mesh, these sums have 0.52 states per eV and atom at the Fermi level.", "The resistivity times λ is 32.7 × 10⁻¹⁶ Ω m² in the ab plane and 30.2 along c, with a harmonic mean of 31.8."]}, "run_times": {"this_property": ["r²SCAN single point with band energies, 8 runs (26 atoms, 252 k-points, spin-polarised): from 54 s (bands at 40 k-points) to 4.6 min (bands at 320 k-points) on 16 vCPUs (Intel Xeon), summing to 18 min.", "BoltzTraP2, band interpolation and Boltzmann transport, 4 runs (26 atoms, 22 bands): from 4 s (40 irreducible k-points) to 5 s (620 irreducible k-points) on 4 vCPUs (AMD EPYC), summing to 17 s.", "Together these used 4.7 vCPU-hours."]}}